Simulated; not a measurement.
{"formula": "ScZr2Ru5B2", "space_group": "P4/mbm", "property": "electric field gradients and quadrupole couplings", "method": {"name": "r²SCAN", "program": "dft", "known_error": "In our tests on 74 crystals, 83 quadrupole couplings of various elements lay typically 10% from the measured ones, and within 25% four times in five, though small ones can be far off."}, "notes": ["The gradients are for atoms at rest. Vzz is the tensor's principal value of largest size. A coupling is the size of eQVzz/h, for the isotope's tabulated quadrupole moment Q (Stone, IAEA, INDC(NDS)-0833, 2021). A site's number counts its element's sites in the structure's order."], "caution": "Some of these results are doubtful; see the notes after them.", "values": {"sites": {"Sc": {"Vzz_1e21_V_per_m2": -1.2, "asymmetry": 0.0, "isotope": "45Sc", "quadrupole_coupling_size_MHz": 6.39, "highest_NQR_line_MHz": 1.37}, "Zr": {"Vzz_1e21_V_per_m2": 5.34, "asymmetry": 0.21, "isotope": "91Zr", "quadrupole_coupling_size_MHz": 22.7, "highest_NQR_line_MHz": 6.76}, "Ru1": {"Vzz_1e21_V_per_m2": -10.8, "asymmetry": 0.41, "isotope": "101Ru", "quadrupole_coupling_size_MHz": 120, "highest_NQR_line_MHz": 34.9}, "Ru2": {"Vzz_1e21_V_per_m2": 1.66, "asymmetry": 0.49, "isotope": "101Ru", "quadrupole_coupling_size_MHz": 18.4, "highest_NQR_line_MHz": 5.29}, "B": {"Vzz_1e21_V_per_m2": 0.16, "asymmetry": 0.43, "Vzz_axis": "at right angles to c", "isotope": "11B", "quadrupole_coupling_size_MHz": 0.157, "highest_NQR_line_MHz": 0.081}}}, "structure": {"cell": {"a": 9.433, "c": 3.123}, "sites": [["Sc", "2a", 0, 0, 0], ["Zr", "4g", 0.1744, 0.6744, 0], ["Ru", "2c", 0, 0.5, 0.5], ["Ru", "8j", 0.0729, 0.2202, 0.5], ["B", "4g", 0.376, 0.876, 0]], "relaxed_in": "r²SCAN", "starting_structure": "a calculated one from the Alexandria database"}, "ground_state": {"method": "r²SCAN", "program": "dft", "energy_above_hull_meV_per_atom": 33, "magnetic_order": "none"}, "notes_on_the_results": {"notes": ["By Löwdin's projections, B's p orbital along the axis of Vzz holds 0.87 electrons, and the two across it 0.86 each on average. These counts move charge from anions to cations, so they compare only between sites with like neighbours, and to about 0.03 electron. In our tests an imbalance of under 0.2 electron followed the gradient poorly.", "At Sc, Zr, Ru1 and Ru2, a coarser mesh of k-points may change the gradient by up to a quarter, or by 0.04 × 10²¹ V/m² where it is small."]}, "run_times": {"this_property": ["r²SCAN single point with electric field gradients, 2 runs (20 atoms): 10 s (324 k-points) and 17 s (650 k-points) on 16 vCPUs (Intel Xeon).", "r²SCAN single point (20 atoms, 324 k-points): 21 s on 16 vCPUs (Intel Xeon).", "Together these used 13 vCPU-minutes."]}}